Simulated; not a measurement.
{"formula": "La2Pd3Ag", "space_group": "Pnma", "property": "orbital make-up of the electronic states", "method": {"name": "r²SCAN, with Löwdin's projections of the states", "program": "our DFT code", "known_error": "In our tests on 61 crystals, our DFT code and VASP agreed within 0.05 eV on a centre and 1 point on a share nine times in ten, but another choice of orbitals often changes a share by 10 to 60% of itself, and typically moves a centre by 0.1 eV, or by 0.3 for an early metal's d and 0.7 for a metal's p."}, "notes": ["Our DFT code projects the states on free atoms' orbitals, made orthogonal by Löwdin's method, and our own script averages over energy, so counts and shares are approximate.", "A shell's centre is the mean energy of the middle 80% of its filled states, over all its element's atoms, and its marks are the means around their 10% and 90% points. Its count includes its share of the bonds, so a formally empty shell has one too.", "Energies are from the Fermi level, and states are counted down to −12 eV, or −17 for La 5d. A shell may have gaps between its marks, so its centre is a mean and needn't be a level. Weight in a distant band can pull a mark far out, and the centre too.", "Densities of states are of both spins, and are converged to about 5%, except beside narrow peaks and in dips. Those at the Fermi level are averaged over about 0.1 eV, so beside a steep edge they take in its tail.", "The rest of the states lies in shells that aren't named, such as most elements' outer s, or in no orbital, as between the atoms. Most metals' empty p shells aren't projected on, so their neighbours' counts and shares take in part of that weight.", "The d shell of La is wide enough to take in part of the neighbours' states, so its weight in the filled states and at the Fermi level can be too high.", "The f shell of La is empty in the free atom, so its count is mixed in from other states, and its weight in the filled states and at the Fermi level depends much on the projection."], "values": {"filled_shells": {"La 5d": {"electrons_per_atom": 2.1, "centre_eV": -2.37, "lower_mark_eV": -4.4, "upper_mark_eV": -0.3}, "La 4f": {"electrons_per_atom": 0.2, "centre_eV": -2.41, "lower_mark_eV": -4.1, "upper_mark_eV": -0.3}, "Pd 4d": {"electrons_per_atom": 9.3, "centre_eV": -2.98, "lower_mark_eV": -4.1, "upper_mark_eV": -1.8}, "Ag 4d": {"electrons_per_atom": 9.8, "centre_eV": -4.82, "lower_mark_eV": -5.4, "upper_mark_eV": -3.1}}, "states_at_the_fermi_level_per_eV_per_atom": 0.54, "mean_states_per_eV_per_atom_in_ranges_from_the_fermi_level": {"−1.5 to 0 eV": 0.47, "−0.3 to 0 eV": 0.5, "0 to 0.3 eV": 0.43, "0 to 1.5 eV": 0.66}, "shares_at_the_fermi_level_percent": {"La 5d": 51, "Pd 4d": 14, "La 4f": 4, "Ag 4d": 2, "the rest": 30}, "states_at_the_fermi_level_per_eV_per_atom_of_its_element": {"La 5d": 0.82, "La 4f": 0.067, "Pd 4d": 0.15, "Ag 4d": 0.056}}, "structure": {"cell": {"a": 7.44, "b": 4.021, "c": 17.679}, "sites": [["La", "4c", 0.1034, 0.25, 0.2068], ["La", "4c", 0.157, 0.25, 0.4285], ["Pd", "4c", 0.0947, 0.25, 0.6537], ["Pd", "4c", 0.2123, 0.25, 0.8095], ["Pd", "4c", 0.2685, 0.25, 0.052], ["Ag", "4c", 0.4873, 0.25, 0.5601]], "relaxed_in": "r²SCAN", "starting_structure": "a calculated one from the Alexandria database"}, "ground_state": {"method": "r²SCAN", "program": "our DFT code", "energy_above_hull_meV_per_atom": 32, "magnetic_order": "none"}, "notes_on_the_results": {"notes": ["Within 1.5 eV of the Fermi level the density of states, per eV and atom and averaged over about 0.1 eV, is highest (0.97) at +1.40 eV. Within 1.5 eV of the Fermi level it is lowest (0.28) at −1.05 eV."]}, "run_times": {"this_property": ["Our DFT code, r²SCAN single point with density of states (24 atoms, 135 k-points, 576-point k-mesh for the density of states): 3.5 min on 16 vCPUs (Intel Xeon)."]}}